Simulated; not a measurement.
{"formula": "Na2HTeSO5F3", "space_group": "P2_1/c", "property": "band gap under pressure", "method": {"name": "r²SCAN, from cells of slightly less and more volume with the shape and atoms relaxed, at 0 K", "program": "dft", "known_error": "In our tests of r²SCAN on nine mostly stiff crystals without moments, the gap's dE/d ln V was on average 1.0 eV from the measured one and its dE/dP 7 meV per GPa, though a soft crystal's error per GPa can be many times that."}, "notes": ["The slopes leave out spin–orbit coupling, which can change them.", "The remaining notes are on the crystal's structure and ground state.", "The gap in r²SCAN is typically 20 to 30% too narrow, by our tests."], "caution": "Some of these results are doubtful; see the notes after them.", "values": {"gap_slope_with_pressure_meV_per_GPa": 23.3, "gap_slope_with_log_volume_eV": -0.78, "least_direct_gap_slope_with_log_volume_eV": -0.74, "hydrostatic_bulk_modulus_GPa": 33.5}, "structure": {"cell": {"a": 8.102, "b": 7.584, "c": 10.657, "beta": 88.85}, "sites": [["Na", "4e", 0.0722, -0.018, 0.2468], ["Na", "4e", 0.268, 0.7036, 0.0275], ["H", "4e", 0.4398, 0.13, 0.0764], ["Te", "4e", 0.3994, 0.0583, 0.786], ["S", "4e", 0.1339, 0.2387, 0.4957], ["O", "4e", -0.0071, 0.1906, 0.9277], ["O", "4e", 0.1046, 0.2631, 0.1322], ["O", "4e", 0.1799, 0.0642, 0.4468], ["O", "4e", 0.2801, 0.1344, 0.9742], ["O", "4e", 0.4506, 0.644, 0.3853], ["F", "4e", 0.199, 0.5826, 0.258], ["F", "4e", 0.3554, 0.6, 0.6831], ["F", "4e", 0.477, 0.5644, 0.1351]], "relaxed_in": "r²SCAN", "starting_structure": "a calculated one from the Materials Project"}, "ground_state": {"method": "r²SCAN", "program": "dft", "energy_above_hull_meV_per_atom": 4, "band_gap_eV": 4.53, "band_gap_with_spin_orbit_eV": 4.45, "magnetic_order": "none"}, "notes_on_the_results": {"notes": ["With 2% less and more volume (steps of 0.02 in ln V), and the shape and atoms relaxed, the pressure changes by +0.71 and −0.63 GPa, which is a bulk modulus of 33.5 GPa. Each 1% of volume changes a by 0.18%, b by 0.49% and c by 0.33%, and the angles too.", "The r²SCAN gap changes by +15 meV when squeezed and by −16 meV when stretched, so dE/d ln V is −0.78 eV and dE/dP is 23.3 meV per GPa.", "The least direct gap changes by +14 meV when squeezed and by −15 meV when stretched, so its dE/d ln V is −0.74 eV and its dE/dP is 22.1 meV per GPa.", "A slope of under 1 eV in the volume is within the method's error, so even its sign is unsure."]}, "run_times": {"this_property": ["r²SCAN relaxation in a fixed cell, 9 runs (52 atoms, 75 k-points): from 20 s (1 step) to 3.3 min (8 steps) on 16 vCPUs, summing to 14 min.", "r²SCAN single point with band energies, 3 runs (52 atoms, 18 k-points): from 15 s (bands at 39 k-points) to 36 s (bands at 49 k-points) on 16 vCPUs, summing to 69 s.", "Together these used 4.1 vCPU-hours."]}}